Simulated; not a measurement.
{"material": "amorphous SiO₂/largely crystalline HfO₂ with an oxide layer of 75% Ga and 25% Ba", "family": "dipole layers between amorphous silica and largely crystalline hafnia", "design": {"dopant": "Ga", "codopant": "Ba", "share": 25}, "added_cations_1e14_per_cm2": {"Ba": 1.81, "Ga": 5.44}, "method": "Learned potentials made this structure. NEP89 quenched the two films, and PET-MAD relaxed them, and then, with every mass set to 25 u, melted the middle of the stack at 5000 K, held it at 3200 K for 4.5 ps, cooled it to 1400 K in 9 ps and then to 100 K, and relaxed it. r²SCAN at 500 eV (PAW, Γ point, dipole correction) then relaxed it for up to 12 steps, towards 0.12 eV/Å. Atoms tagged 0 stayed where the potentials put them, and those tagged 2 moved as one body. The undoped stacks' and crystalline oxides' values were calculated beforehand in the DFT code, with the same PAW files. A threshold shift is the vacuum step of a blank, which is the same stack with a layer of HfO₂, less this stack's.", "check_against_measurements": "This method missed its check: for six elements, differences between mean shifts were 0.32 V off, where 0.25 was allowed and predicting no change gives 0.44. That supports a large change's direction, and not its size. The other quantities are unchecked. No measured shift was compared for Ba. No measured shift was compared for Ga.", "limits": "There is no silicon channel, gate metal or fixed charge, and the layer was put at the interface by hand. The potentials have no explicit long-range electrostatics. PET-MAD's energies favour large dipoles more than r²SCAN's do, so it probably exaggerates differences between layers. The slab's free faces can set its gap. The melt's height is fixed by an assumed volume for each oxide, which the added thickness mostly repeats.", "note": "This is one small glass. Its step scatters from glass to glass by 0.6 to 1.2 V, depending on the layer, so only the mean of many is a prediction. A state's shares are as the DFT code divides it among the atoms, and another division would give other shares.", "zero_of_the_shifts": "The blank only adds HfO₂ to HfO₂, which should shift nothing, yet its vacuum step lies 0.26 ± 0.05 V from that of the stack with no layer, for an unknown cause. So the zero of these shifts is unsure by about that much, and those from the blank were mostly more negative than the measured ones.", "threshold_shift_of_all_cells_V": {"mean": -0.39, "standard_error": 0.079, "cells": 128, "mean_from_the_stack_with_no_layer": -0.126}, "r2SCAN": {"vacuum_step_hafnia_less_silica_eV": -1.908, "slab_gap_eV": 3.601, "highest_filled_state_shares": {"Si": 0.03, "O": 0.95, "Hf": 0.0, "Ba": 0.01, "Ga": 0.0}, "lowest_empty_state_shares": {"Si": 0.03, "O": 0.53, "Hf": 0.08, "Ba": 0.01, "Ga": 0.36}, "threshold_shift_V": -0.397, "largest_force_left_eV_per_angstrom": 0.066, "dopants": {"Ba": {"effective_coordination_number": 5.74, "oxygen_bond_angstrom": 2.751, "share_of_its_oxygens_on_Si": 0.46, "share_of_its_oxygens_on_Hf": 0.54}, "Ga": {"effective_coordination_number": 3.83, "oxygen_bond_angstrom": 1.857, "share_of_its_oxygens_on_Si": 0.6, "share_of_its_oxygens_on_Hf": 0.4}}, "Si_O_Si_bridges": 41, "oxygens_on_one_Si": 14, "O_O_bonds": 0}, "structure_from_the_learned_potentials": {"cell_angstrom": [10.5, 10.5, 29.0], "elements": "Si O Si Si Si O O Si O O Si O O O O O Si O Si O O O O Si O Si Si O O O O Si O O O Si Si Si O O O Si Si Si Si O Si O O O O O O Si O O Si O O O O O O O O O Si O O Si O O Hf Hf O O O O Hf O Hf O O O O O O O Hf O O O O Hf Hf O O O Hf Hf O O Hf Hf O O O Hf O O O O O O O Hf Hf O Hf O O O O O O O O Hf O Hf O Hf Hf O O Hf O Hf O Hf O Hf Hf O Ba O O Ga O Ga Ga O O Ga O O O O O O Ga Ga Ba", "tags": "0001010000011000011101010110001101000011101101101010110000110100111010112122212111221112112122221221222122112211222122111122111212112112212211111111111111111111111", "positions_angstrom": [[4.517, 4.554, 6.269], [3.075, 4.313, 6.963], [4.161, 9.939, 6.286], [3.501, 9.095, 12.414], [8.043, 7.101, 6.352], [4.31, 0.603, 10.274], [4.951, 3.144, 5.613], [3.866, 0.668, 8.767], [1.1, 3.578, 8.629], [8.564, 9.489, 8.718], [5.426, 1.963, 6.63], [9.078, 9.179, 11.303], [1.82, 4.096, 14.238], [9.339, 2.092, 8.358], [1.422, 2.11, 6.522], [8.844, 5.83, 5.756], [1.598, 0.598, 7.103], [2.566, 10.421, 12.419], [1.915, 3.811, 12.603], [7.404, 0.641, 10.69], [9.036, 8.365, 6.414], [6.092, 4.446, 11.856], [6.899, 2.22, 7.195], [5.308, 2.956, 15.556], [2.257, 0.732, 8.581], [5.556, 8.319, 11.332], [7.961, 9.702, 10.204], [7.51, 6.721, 7.85], [4.508, 1.939, 7.984], [8.569, 0.456, 6.461], [6.583, 8.79, 10.196], [6.806, 5.732, 11.227], [5.689, 4.797, 7.376], [1.784, 1.193, 14.751], [2.621, 10.382, 6.067], [6.006, 6.187, 8.148], [9.541, 4.578, 6.471], [8.461, 1.982, 6.976], [3.953, 8.233, 11.029], [6.099, 5.941, 9.758], [8.439, 5.557, 11.404], [9.264, 9.726, 7.251], [4.973, 3.6, 12.648], [9.851, 7.569, 15.226], [1.624, 3.633, 7.076], [10.47, 0.142, 13.122], [9.414, 9.396, 12.88], [5.227, 0.574, 5.815], [6.31, 7.068, 12.052], [0.638, 4.596, 6.212], [3.456, 4.055, 12.173], [5.017, 7.252, 7.428], [3.044, 8.107, 13.517], [1.472, 0.853, 13.189], [9.304, 4.631, 8.105], [4.519, 5.859, 5.278], [5.155, 7.275, 5.801], [0.322, 10.137, 7.295], [5.25, 9.585, 12.452], [1.443, 2.271, 12.366], [6.736, 7.377, 5.417], [8.243, 7.219, 15.482], [4.384, 8.617, 5.38], [4.37, 9.854, 7.926], [0.797, 4.836, 11.935], [9.649, 3.469, 10.56], [9.652, 4.494, 11.826], [8.979, 3.137, 5.954], [9.968, 8.068, 13.645], [10.008, 3.449, 8.99], [5.134, 3.907, 14.239], [9.363, 3.989, 13.362], [3.7, 2.902, 22.201], [1.95, 6.434, 19.539], [8.943, 1.492, 21.716], [3.702, 1.53, 23.676], [1.952, 4.02, 21.899], [3.532, 2.659, 20.051], [0.201, 2.906, 22.197], [7.243, 2.63, 20.042], [5.427, 1.233, 19.663], [3.819, 5.364, 19.62], [5.448, 1.492, 21.715], [3.698, 6.79, 23.647], [8.898, 2.52, 18.031], [0.238, 7.851, 19.976], [8.978, 10.376, 17.946], [1.955, 9.277, 21.887], [5.525, 6.533, 19.564], [0.136, 0.074, 19.84], [7.2, 4.351, 23.72], [3.797, 3.311, 16.276], [3.697, 4.348, 23.722], [0.203, 8.16, 22.168], [5.448, 5.498, 23.285], [8.949, 4.017, 21.905], [1.926, 4.992, 17.967], [3.706, 9.586, 23.706], [8.953, 0.236, 23.293], [0.151, 9.061, 18.248], [5.448, 4.018, 21.91], [0.202, 4.35, 23.714], [7.203, 8.157, 22.172], [3.607, 3.775, 18.364], [0.199, 6.79, 23.639], [5.446, 6.745, 21.694], [8.92, 5.037, 17.96], [8.935, 6.427, 19.579], [5.457, 9.275, 21.89], [1.952, 6.75, 21.689], [0.231, 3.348, 16.134], [3.632, 0.16, 19.83], [7.197, 1.532, 23.677], [0.204, 9.588, 23.706], [0.202, 1.531, 23.667], [8.953, 1.221, 19.601], [3.704, 8.158, 22.169], [7.197, 6.79, 23.648], [7.221, 3.799, 18.264], [3.795, 7.881, 19.954], [8.859, 7.842, 18.183], [0.192, 5.337, 19.753], [8.944, 6.747, 21.69], [7.207, 9.587, 23.711], [7.208, 0.112, 19.81], [1.946, 2.459, 17.898], [5.397, 10.368, 18.099], [1.952, 5.498, 23.278], [5.695, 7.3, 14.958], [7.198, 2.904, 22.203], [0.209, 2.648, 19.955], [7.287, 9.199, 18.342], [8.95, 5.498, 23.28], [6.938, 9.642, 16.167], [7.151, 5.32, 19.75], [5.455, 0.236, 23.294], [1.956, 1.494, 21.714], [0.129, 3.883, 18.259], [8.952, 9.275, 21.888], [1.956, 0.236, 23.292], [5.807, 7.743, 17.897], [1.854, 1.193, 19.586], [3.506, 9.204, 18.339], [7.147, 7.908, 20.062], [8.7, 1.258, 15.613], [10.471, 8.691, 16.196], [5.687, 5.269, 17.607], [6.325, 6.585, 16.476], [0.203, 6.194, 15.324], [0.006, 4.516, 14.702], [7.092, 8.486, 14.679], [6.768, 3.287, 16.222], [5.284, 1.365, 15.275], [5.2, 10.327, 16.182], [1.832, 10.287, 18.061], [5.269, 2.056, 12.481], [3.826, 9.194, 16.353], [8.008, 9.729, 13.666], [5.388, 2.704, 18.318], [1.983, 7.753, 18.035], [2.019, 2.667, 15.802], [5.722, 0.778, 11.358], [2.95, 6.816, 15.456]]}, "structure_after_r2SCAN": {"cell_angstrom": [10.5, 10.5, 29.0], "elements": "Si O Si Si Si O O Si O O Si O O O O O Si O Si O O O O Si O Si Si O O O O Si O O O Si Si Si O O O Si Si Si Si O Si O O O O O O Si O O Si O O O O O O O O O Si O O Si O O Hf Hf O O O O Hf O Hf O O O O O O O Hf O O O O Hf Hf O O O Hf Hf O O Hf Hf O O O Hf O O O O O O O Hf Hf O Hf O O O O O O O O Hf O Hf O Hf Hf O O Hf O Hf O Hf O Hf Hf O Ba O O Ga O Ga Ga O O Ga O O O O O O Ga Ga Ba", "tags": "0001010000011000011101010110001101000011101101101010110000110100111010112122212111221112112122221221222122112211222122111122111212112112212211111111111111111111111", "positions_angstrom": [[4.517, 4.554, 6.269], [3.075, 4.313, 6.963], [4.161, 9.939, 6.286], [3.39, 9.135, 12.307], [8.043, 7.101, 6.352], [4.293, 0.62, 10.278], [4.951, 3.144, 5.613], [3.866, 0.668, 8.767], [1.1, 3.578, 8.629], [8.564, 9.489, 8.718], [5.426, 1.963, 6.63], [9.007, 9.146, 11.236], [1.67, 4.134, 14.146], [9.339, 2.092, 8.358], [1.422, 2.11, 6.522], [8.844, 5.83, 5.756], [1.598, 0.598, 7.103], [2.48, 10.481, 12.329], [1.789, 3.832, 12.517], [7.38, 0.663, 10.678], [9.036, 8.365, 6.414], [5.975, 4.553, 11.841], [6.899, 2.22, 7.195], [5.06, 3.005, 15.441], [2.257, 0.732, 8.581], [5.482, 8.377, 11.274], [7.908, 9.72, 10.166], [7.51, 6.721, 7.85], [4.508, 1.939, 7.984], [8.569, 0.456, 6.461], [6.504, 8.85, 10.136], [6.732, 5.802, 11.209], [5.689, 4.797, 7.376], [1.646, 1.22, 14.653], [2.621, 10.382, 6.067], [6.006, 6.187, 8.148], [9.541, 4.578, 6.471], [8.461, 1.982, 6.976], [3.892, 8.284, 10.937], [6.027, 6.0, 9.751], [8.358, 5.604, 11.337], [9.264, 9.726, 7.251], [4.858, 3.658, 12.571], [9.632, 7.588, 15.123], [1.624, 3.633, 7.076], [10.367, 0.137, 13.026], [9.311, 9.395, 12.804], [5.227, 0.574, 5.815], [6.27, 7.16, 12.017], [0.638, 4.596, 6.212], [3.332, 4.026, 12.062], [5.017, 7.252, 7.428], [2.857, 8.122, 13.35], [1.351, 0.875, 13.095], [9.304, 4.631, 8.105], [4.519, 5.859, 5.278], [5.155, 7.275, 5.801], [0.322, 10.137, 7.295], [5.149, 9.608, 12.426], [1.289, 2.3, 12.282], [6.736, 7.377, 5.417], [8.018, 7.264, 15.346], [4.384, 8.617, 5.38], [4.37, 9.854, 7.926], [0.685, 4.887, 11.871], [9.575, 3.472, 10.535], [9.55, 4.533, 11.76], [8.979, 3.137, 5.954], [9.816, 8.04, 13.542], [10.008, 3.449, 8.99], [4.921, 3.998, 14.155], [9.221, 4.018, 13.276], [3.427, 2.968, 22.02], [1.689, 6.499, 19.361], [8.67, 1.557, 21.534], [3.429, 1.596, 23.494], [1.68, 4.086, 21.717], [3.256, 2.724, 19.887], [-0.072, 2.972, 22.015], [6.99, 2.697, 19.867], [5.161, 1.287, 19.488], [3.572, 5.443, 19.442], [5.176, 1.558, 21.534], [3.425, 6.856, 23.465], [8.648, 2.592, 17.857], [-0.026, 7.915, 19.8], [8.712, 10.448, 17.767], [1.682, 9.343, 21.706], [5.272, 6.611, 19.382], [-0.132, 0.14, 19.671], [6.928, 4.417, 23.538], [3.568, 3.392, 16.151], [3.424, 4.414, 23.54], [-0.069, 8.226, 21.986], [5.176, 5.564, 23.103], [8.676, 4.083, 21.723], [1.667, 5.051, 17.816], [3.434, 9.652, 23.524], [8.68, 0.302, 23.111], [-0.118, 9.133, 18.083], [5.176, 4.084, 21.728], [-0.07, 4.416, 23.532], [6.93, 8.223, 21.99], [3.359, 3.848, 18.219], [-0.073, 6.856, 23.458], [5.173, 6.811, 21.512], [8.664, 5.109, 17.79], [8.672, 6.495, 19.404], [5.185, 9.341, 21.708], [1.68, 6.816, 21.507], [0.011, 3.37, 15.993], [3.367, 0.221, 19.649], [6.925, 1.598, 23.495], [-0.068, 9.654, 23.524], [-0.07, 1.597, 23.485], [8.687, 1.286, 19.422], [3.432, 8.224, 21.987], [6.925, 6.856, 23.466], [6.972, 3.862, 18.101], [3.533, 7.954, 19.769], [8.592, 7.912, 18.018], [-0.074, 5.408, 19.582], [8.672, 6.812, 21.508], [6.934, 9.653, 23.529], [6.938, 0.181, 19.63], [1.718, 2.513, 17.731], [5.13, 10.434, 17.914], [1.679, 5.564, 23.096], [5.488, 7.364, 14.78], [6.925, 2.97, 22.021], [-0.05, 2.716, 19.779], [7.024, 9.276, 18.159], [8.677, 5.564, 23.098], [6.682, 9.722, 15.975], [6.885, 5.393, 19.578], [5.183, 0.302, 23.112], [1.684, 1.56, 21.532], [-0.137, 3.954, 18.095], [8.68, 9.341, 21.706], [1.683, 0.302, 23.11], [5.567, 7.804, 17.702], [1.591, 1.255, 19.416], [3.224, 9.274, 18.156], [6.87, 7.989, 19.881], [8.45, 1.352, 15.403], [10.22, 8.758, 16.051], [5.455, 5.328, 17.419], [6.106, 6.642, 16.297], [-0.011, 6.221, 15.285], [-0.142, 4.568, 14.596], [6.889, 8.541, 14.514], [6.534, 3.289, 16.092], [4.973, 1.427, 15.126], [4.936, 10.369, 15.996], [1.559, 10.362, 17.883], [5.298, 2.141, 12.436], [3.563, 9.238, 16.182], [7.895, 9.759, 13.554], [5.129, 2.776, 18.176], [1.719, 7.816, 17.861], [1.806, 2.694, 15.703], [5.703, 0.819, 11.349], [2.739, 6.854, 15.311]]}, "run_times": ["melt and quench of 2 cells with the learned potential PET-MAD, 64 runs (163 atoms): 2,168 to 7,586 s each on 4 vCPUs (AMD EPYC, Intel Xeon).", "r²SCAN relaxation, 128 runs (163 atoms): 116 to 710 s each on 16 vCPUs (AMD EPYC, Intel Xeon).", "HSE06 single point, 4 runs (163 atoms): 454 to 679 s each on 16 vCPUs (AMD EPYC)."]}